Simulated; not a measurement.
{"formula": "Ce6Si4S17", "space_group": "P-1", "property": "a calculation that gave no result", "of": "relaxed structure and ground state", "method": {"name": "PBE0", "program": "dft", "in_general": "The crystal is relaxed with density functional theory in a plane-wave PAW code, using PBE0, a hybrid functional with a quarter of exact exchange, with spin. DFT starts from a learned potential's guess (PET-MAD or PET-OMat) where that lies near the starting structure, and from the starting structure too where the guess goes far. A few collinear magnetic orders are tried wherever a moment survives, and the relaxation keeps the starting symmetry unless such an order lowers it. All this is at 0 K, for perfectly ordered crystals, without zero-point energy, spin–orbit coupling, a Hubbard U or long-range dispersion forces. Here r²SCAN relaxes each crystal first and searches its magnetic orders. PBE0 then relaxes it again on a coarser k-mesh, and its energy is corrected to the usual mesh by the change that r²SCAN shows between the two. In HSE06, where we tested it, that leaves an error of about 2 meV per atom in an insulator, and up to 20 in a metal. Where both functionals give a crystal no moments and a gap of over 0.15 eV, and r²SCAN shows that the coarser mesh displaces its structure, that is corrected in the same way."}, "notes": ["Its times may leave out other runs that it had begun."], "structure": {"relaxed_in": null, "starting_structure": "a measured one from the Crystallography Open Database", "before_relaxation": {"space_group": "P-1", "cell": {"a": 8.958, "b": 10.002, "c": 14.265, "alpha": 82.19, "beta": 86.89, "gamma": 89.51}, "sites": [["Ce", "2i", 0.0225, 0.2687, 0.4591], ["Ce", "2i", 0.0816, 0.5789, 0.1666], ["Ce", "2i", 0.1061, 0.8846, 0.8183], ["Ce", "2i", 0.3303, 0.9135, 0.3421], ["Ce", "2i", 0.372, 0.569, 0.6733], ["Ce", "2i", 0.4467, 0.2395, 0.0006], ["Si", "2i", 0.2311, 0.9382, 0.0987], ["Si", "2i", 0.25, 0, 0.5846], ["Si", "2i", 0.2513, 0.559, 0.9227], ["Si", "2i", 0.2735, 0.5567, 0.3949], ["S", "2i", 0.0097, 0.8719, 0.1133], ["S", "2i", 0.0137, 0.9964, 0.6229], ["S", "2i", 0.0422, 0.6473, 0.9524], ["S", "2i", 0.0718, 0.6453, 0.721], ["S", "2i", 0.1059, 0.7, 0.346], ["S", "2i", 0.1841, 0.4821, 0.5327], ["S", "2i", 0.2477, 0.1134, 0.1681], ["S", "2i", 0.2585, 0.3851, 0.8502], ["S", "2i", 0.2946, 0.8095, 0.5402], ["S", "2i", 0.2972, 0.4107, 0.3047], ["S", "2i", 0.3117, 0.1351, 0.4627], ["S", "2i", 0.3215, 0.9808, 0.9572], ["S", "2i", 0.3407, 0.5015, 0.0567], ["S", "2i", 0.3555, 0.0297, 0.7074], ["S", "2i", 0.3674, 0.7844, 0.1666], ["S", "2i", 0.3855, 0.7114, 0.8395], ["S", "2i", 0.4818, 0.652, 0.3981]]}}, "notes_on_the_results": {"notes": ["The electrons did not reach self-consistency."]}, "run_times": {"this_calculation": ["The learned potential PET-MAD, first guess at the structure, which DFT may not use (54 atoms): 14 s on 4 vCPUs (Intel Xeon).", "r²SCAN single point, 92 runs (54 atoms): from 20 min to 2.4 h (both of those: 12 k-points, spin-polarised, light settings) on 16 vCPUs, summing to 73 h.", "r²SCAN single point, 4 runs (54 atoms, 32 k-points, spin-polarised): 44 min to 2.2 h each on 32 vCPUs, summing to 4.6 h.", "r²SCAN relaxation, with its SCF unconverged (54 atoms, 18 k-points, spin-polarised): 8.0 min on 16 vCPUs (AMD EPYC).", "r²SCAN relaxation (54 atoms, 18 k-points, spin-polarised, 9 steps): 2.2 h on 32 vCPUs (Intel Xeon).", "r²SCAN single point, with its SCF unconverged, 9 runs (54 atoms): from 7.1 min (12 k-points, spin-polarised, light settings) to 63 min (12 k-points, light settings) on 16 vCPUs, summing to 3.8 h.", "PBE0 single point, with its SCF unconverged, 6 runs (54 atoms, 4 k-points, spin-polarised): 4.8 to 21 min each on 32 vCPUs, summing to 67 min.", "PBEsol+U single point, with its SCF unconverged, 5 runs (54 atoms, 4 k-points, spin-polarised): 8.3 to 49 min each on 16 vCPUs, summing to 2.4 h.", "PBEsol+U single point, 2 runs (54 atoms, 4 k-points, spin-polarised): 97 s to 41 min each on 16 vCPUs (Intel Xeon).", "PBEsol+U search for the lowest filling of the orbitals (54 atoms, 4 k-points, spin-polarised, light settings): 27 min on 16 vCPUs (Intel Xeon).", "PBE0 single point (54 atoms, 4 k-points, spin-polarised): 90 min on 32 vCPUs (AMD EPYC).", "Together these used 1587 vCPU-hours."]}}